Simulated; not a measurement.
{"formula": "Nb4Mn3Ru", "space_group": "Pmmm", "property": "optical response and colour of a metal", "method": {"name": "r²SCAN", "program": "dft", "known_error": "In our tests on 21 metals, its reflectance near 633 nm missed the measured one by 4 percentage points in the median, but by 19 to 28 in copper, TiN and AuAl₂, and in an earlier test by 38 in VN."}, "notes": ["The spectrum is that of independent particles, without local fields or spin–orbit coupling. The free electrons' damping isn't calculated, but taken as 0.1 eV. The transitions between bands are smeared by 0.1 eV, and their lifetimes, which would smooth peaks and dips, are left out.", "A reflectance is a flat surface's at normal incidence, and the colour is that of its mirror reflection in daylight. They and ε are means over polarisations. The film is free-standing and has that mean ε, and the sunlight is AM1.5G. The sphere is far smaller than the wavelength, and a value for a range is a mean over photon energy.", "The lowest plasmon is taken as the first energy at which ε₁ rises through zero with an ε₂ under 2, or under 5 if that zero is sharp. The strongest peak of energy loss can lie far higher. Over 8 eV ε₁ often grazes zero, so the plasmon can be many eV wide, and another zero could have counted. Its energy hasn't been tested against measurement."], "values": {"unscreened_plasma_energy_of_free_electrons_eV": 4.73, "least_unscreened_plasma_energy_over_polarisations_eV": 4.09, "polarisation_of_plasmon_and_onset": "along b", "lowest_plasmon_eV": 10.8, "interband_onset_eV": null, "reflectance_percent": {"450 nm": 61, "550 nm": 63, "633 nm": 61, "650 nm": 61}, "permittivity_at_633_nm": {"ε1": 20, "ε2": 43}, "interband_ε2": {"0.5 eV": 38, "0.75 eV": 27, "1 eV": 26, "1.25 eV": 26, "1.5 eV": 32, "2 eV": 45, "3 eV": 28, "5 eV": 18}, "colour_CIELAB": {"L*": 83, "a*": -1, "b*": 2, "C*": 2}, "sunlight_absorbed_by_an_opaque_piece_percent": 40, "daylight_through_a_10_nm_film_percent": 9, "width_of_hyperbolic_range_eV": 0.0, "absorption_of_a_small_sphere_in_water_um2_per_um3": {"400 to 700 nm": 7.2, "700 to 1350 nm": 2.9}, "mean_interband_ε2_from_800_to_2500_nm": 28}, "structure": {"cell": {"a": 3.079, "b": 4.374, "c": 8.685}, "sites": [["Nb", "1a", 0, 0, 0], ["Nb", "1c", 0, 0, 0.5], ["Nb", "2r", 0, 0.5, 0.2402], ["Mn", "1f", 0.5, 0.5, 0], ["Mn", "2s", 0.5, 0, 0.2502], ["Ru", "1h", 0.5, 0.5, 0.5]], "relaxed_in": "r²SCAN", "starting_structure": "a calculated one from the Alexandria database"}, "ground_state": {"method": "r²SCAN", "program": "dft", "energy_above_hull_meV_per_atom": 84, "magnetic_order": "none"}, "notes_on_the_results": {"notes": ["The free electrons' plasma energy is 4.73 eV (5.0 along a, 5.0 along b and 4.1 along c). The plasmon is given for light polarised along b, where the crystal conducts best. That polarisation's ε₁ first rises through zero at 0.77 eV, but with an ε₂ of 27 that is too damped to count as a plasmon. The lowest zero that is sharp, or has little loss, is the plasmon at 10.80 eV.", "Up to 8 eV, the mean ε₂ of the transitions between bands has a local peak of 46 at 2.1 eV. For light polarised along b, the ε₂ of the transitions between bands is already over 1 at 0.3 eV, the lowest energy that is looked at, so no onset is given. A clear window, in which it stays under 1 just above the plasmon, is looked for only where the plasmon lies under 5 eV.", "At 633 nm, depending on the polarisation, it reflects 61% along a, 60% along b and 63% along c, a contrast of 2 points by the unrounded values.", "The absorption of a small sphere of it in water has no strong, clear peak between 0.5 and 5 eV, but rises to 26 μm² per μm³ by 5 eV. The sphere's plasmon needs ε₁ near −3.5 and a small ε₂.", "From 2.57 eV to 2.86 eV, ε₁ is negative for one polarisation and positive for another, and that is the widest of several such stretches. But to count as hyperbolic it has to be larger in size than ε₂ in both, and no such range is 0.05 eV wide. Within that stretch it comes nearest at 2.77 eV, where ε is −1.8 + 32i along a, 1.7 + 31i along b and −0.18 + 31i along c."]}, "run_times": {"this_property": ["r²SCAN single point with independent-particle optics (8 atoms, 512 k-points, 137 bands, k·p interpolation between the k-points): 3.3 min on 4 vCPUs (AMD EPYC)."]}}